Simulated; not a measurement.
{"formula": "Ba2CaRh", "space_group": "Immm", "property": "one free layer's structure and bands, and the energy to peel it off the crystal", "method": {"name": "r²SCAN+rVV10", "program": "dft", "known_error": "In our tests its exfoliation energies lay within the wide scatter of measurements for three crystals and 35% under the one measurement for a fourth, and of gapless layers only graphene has been compared, whose work function it put 0.3 eV too low."}, "notes": ["Those differ slightly, which adds to the error of any difference between the runs, and can by itself fail a check.", "Energies are for each Å² that the layer has in the crystal.", "The layer's values leave out spin–orbit coupling.", "The layer was relaxed with about 14 Å of vacuum between its images, keeping its symmetry, and wasn't tested for distortions or unstable vibrations. Its cell is converged to about 0.3% by its stress, with any steps made between relaxations in fixed cells.", "The space group and the ground state are the bulk crystal's, as are the sizes of the errors in the later notes, though their warnings about the method hold for the layer too."], "caution": "Some of these results are doubtful; see the notes after them.", "structure": {"free_layer": {"layer_group_in_its_standard_setting": "pmmm", "cell": {"a": 4.401, "b": 5.616, "gamma": 90.0}, "columns": ["element", "x", "y", "height_Å"], "atoms": [["Ba", 0.0, 0.0, -2.019], ["Ba", 0.0, 0.0, 2.019], ["Ca", 0.5, 0.5, 0.0], ["Rh", 0.5, 0.0, 0.0]], "relaxed_in": "r²SCAN+rVV10"}, "bulk_crystal": {"cell": {"a": 4.491, "b": 5.701, "c": 13.022}, "sites": [["Ba", "4i", 0, 0, 0.347], ["Ca", "2a", 0, 0, 0], ["Rh", "2d", 0.5, 0, 0.5]], "relaxed_in": "r²SCAN+rVV10", "starting_structure": "a calculated one from the Alexandria database"}}, "values": {"exfoliation_energy_meV_per_Å2": 31.2, "exfoliation_energy_meV_per_atom": 200, "layer_band_gap_eV": 0.0, "layer_states_at_fermi_level_per_eV_per_atom": 0.27, "layer_work_function_eV": 2.18, "layer_magnetic_order": "none", "layer_thickness_between_outermost_nuclei_Å": 4.04, "layer_strain_when_freed_percent": {"least": -2.0, "greatest": -1.5}, "layer_spacing_in_the_crystal_Å": 6.51, "shortest_contact_between_layers_Å": 4.42}, "ground_state": {"method": "r²SCAN+rVV10", "program": "dft", "energy_above_hull_meV_per_atom": 24, "magnetic_order": "ferromagnetic", "kind_of_order_is_decided_in_this_method": false}, "notes_on_the_results": {"notes": ["The crystal's moments died in the free layer, and its values are without them. A run can lose moments even where they would lower its energy, so the layer may still be magnetic.", "The shortest contact between the crystal's layers is Ba–Ba, which may be partly a chemical bond, unlike those in the van der Waals crystals of our tests.", "The remaining notes are on the crystal's structure and ground state.", "The magnetic order is undecided, since no order with opposed spins was tried. DFT often gives a metal weak moments that the real one lacks, so this one's may not be real."]}, "run_times": {"this_property": ["r²SCAN+rVV10 single point (4 atoms, 1,300 k-points, spin-polarised): 2.8 min on 4 vCPUs (Intel Xeon Platinum 8488C).", "r²SCAN+rVV10 single point, 2 runs (4 atoms, 1,300 k-points, spin-polarised): 34 to 61 s each on 16 vCPUs (AMD EPYC).", "r²SCAN+rVV10 single point, 3 runs (4 atoms, 130 k-points, cell with vacuum): from 36 s to 2.8 min (spin-polarised) on 4 vCPUs, summing to 4.6 min.", "r²SCAN+rVV10 single point (4 atoms, 130 k-points, spin-polarised, cell with vacuum): 26 s on 16 vCPUs (AMD EPYC).", "r²SCAN+rVV10 relaxation in a fixed cell, 3 runs (4 atoms, 130 k-points, cell with vacuum): from 35 s to 50 s (both of those: 3 steps) on 4 vCPUs, summing to 2.2 min.", "r²SCAN+rVV10 relaxation in a fixed cell (4 atoms, 130 k-points, cell with vacuum, 3 steps): 26 s on 16 vCPUs (AMD EPYC).", "r²SCAN+rVV10 single point with band energies (4 atoms, 130 k-points, bands at 120 k-points, cell with vacuum): 16 s on 16 vCPUs (AMD EPYC).", "Together these used 82 vCPU-minutes."]}}